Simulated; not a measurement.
{"formula": "RhNpRuO6", "space_group": "P-31c", "property": "Mössbauer parameters", "of": {"nucleus": "237Np"}, "method": {"name": "r²SCAN", "program": "dft", "known_error": "In our tests its isomer shifts missed 6 measured ones by 6 mm/s on average, of a range of 92."}, "notes": ["The parameters are for atoms at rest. They are calculated with harder PAW data than usual. Velocities are for the γ ray of 59.54 keV. They are calculated without the U, on the structure and in the magnetic order that r²SCAN+U gave. The coupling is eQVzz, for the ground level's tabulated quadrupole moment Q of +3886 mb (Stone, IAEA, INDC(NDS)-0833, 2021).", "The isomer shift is against NpAl₂, from the density at the nucleus by a straight line that is fitted to the measured shifts of 6 sites. So few sites, of which only one is in a metal, make the known error itself unsure. The one of Np(VI) was missed by 16 mm/s when it was left out of the fit. We haven't compared this nucleus's calculated couplings with measured ones.", "Spin–orbit coupling is left out, which can move the gradients at and beside Np. In our tests it moved some heavy elements' by next to nothing, and Bi's in Bi₂Se₃ by over half.", "The gradients are those of the magnetic state, whose order, uneven filling of the orbitals or slight distortion can give a site a gradient or an asymmetry that the structure's symmetry forbids.", "The remaining notes are on the crystal's structure and ground state.", "The ground state's moments on neptunium are the spins alone, without the orbital moments that spin–orbit coupling brings. The real moments on neptunium, and their order, may be quite different, or they may vanish.", "r²SCAN+U can choose the wrong magnetic order, or give one to a crystal that really has none."], "caution": "The crystal's structure or ground state is in some doubt; see the notes after the results.", "structure": {"cell": {"a": 5.138, "c": 8.995}, "sites": [["Rh", "2c", "1/3", "2/3", 0.25], ["Np", "2d", "2/3", "1/3", 0.25], ["Ru", "2b", 0, 0, 0], ["O", "12i", 0.009, 0.331, 0.1242]], "relaxed_in": "r²SCAN+U (U = 1 eV on Np)", "starting_structure": "a calculated one from the Alexandria database"}, "values": {"sites": {"Np": {"isomer_shift_mm_per_s": -48, "quadrupole_coupling_mm_per_s": null}}}, "ground_state": {"method": "r²SCAN+U", "program": "dft", "energy_above_hull_meV_per_atom": 148, "magnetic_order": "ferrimagnetic"}, "notes_on_the_results": {"notes": ["At Np the calculation gives a quadrupole coupling eQVzz of +31.21 mm/s, from Vzz = +15.9 along c and η = 0, with Vzz in 10²¹ V/m².", "No quadrupole coupling is given as a value, since the f shell may be partly filled, and this calculation can't be relied on for which of its orbitals are filled.", "No hyperfine field is given, since at Np it usually comes mostly from the 5f electrons' orbital moment, which needs spin–orbit coupling.", "The remaining notes are on the crystal's structure and ground state.", "The electrons with a U may settle in several states, and this is the lowest that a search found in this cell.", "The crystal has moments on Ru, which has no U, and in our tests on such compounds so narrow a gap in r²SCAN+U was typically a seventh of HSE06's.", "The ground state leaves out spin–orbit coupling, which is strong on Ru, and can change or remove the moments, and with them the order and any gap."]}, "run_times": {"this_property": ["r²SCAN single point (18 atoms, 48 k-points, spin-polarised): 61 s on 4 vCPUs (Intel Xeon).", "r²SCAN single point (18 atoms, 320 k-points, spin-polarised): 44 s on 16 vCPUs (Intel Xeon).", "r²SCAN single point with electric field gradients (18 atoms, 320 k-points, spin-polarised, 800 eV cutoff): 2.0 min on 16 vCPUs (Intel Xeon).", "Together these used 48 vCPU-minutes."]}}